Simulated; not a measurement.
{"formula": "Na2CdTeS", "space_group": "P3m1", "property": "effective masses", "method": {"name": "r²SCAN+rVV10 without spin–orbit coupling or phonons, as the bare bands' conductivity masses, averaged over each edge's carriers at 300 K", "program": "The DFT code and BoltzTraP2 26.3.1", "known_error": "In our tests against HSE06 with spin–orbit coupling, r²SCAN's mean masses were 8% off for the electrons of 12 semiconductors and 13% off for the holes of nine, which were mostly too light."}, "notes": ["A carrier's mass is the harmonic mean over directions.", "The distance to the next band is the least at one k-point, among the states within 0.1 eV of the edge.", "Spin–orbit coupling on its heavy atoms can change the masses markedly.", "Spin–orbit coupling splits a degenerate valence top, and can make the holes' density-of-states mass lighter.", "The remaining notes are on the crystal's structure and ground state.", "The gap in r²SCAN+rVV10 is typically 20 to 30% too narrow, by our tests.", "With spin–orbit coupling a gap in r²SCAN+rVV10 is usually too narrow, so it needn't be nearer the real one than the gap without."], "values": {"electron_mass_mₑ": 0.17, "electron_masses_by_direction_mₑ": {"in the ab plane": 0.15, "along c": 0.24}, "electron_density_of_states_mass_mₑ": 0.17, "effective_density_of_conduction_states_at_300_K_per_cm3": 1.7e+18, "conduction_bottom_at": "Γ", "distance_to_the_next_conduction_band_eV": 1.67, "hole_mass_mₑ": 1.2, "hole_masses_by_direction_mₑ": {"in the ab plane": 0.91, "along c": 2.6}, "hole_density_of_states_mass_mₑ": 2.0, "effective_density_of_valence_states_at_300_K_per_cm3": 6.9e+19, "valence_top_at": "Γ", "distance_to_the_next_valence_band_eV": 0.0}, "structure": {"cell": {"a": 4.574, "c": 7.116}, "sites": [["Na", "1a", 0, 0, 0], ["Na", "1b", "1/3", "2/3", 0.2699], ["Cd", "1c", "2/3", "1/3", 0.716], ["Te", "1a", 0, 0, 0.5539], ["S", "1c", "2/3", "1/3", 0.072]], "relaxed_in": "r²SCAN+rVV10", "starting_structure": "a calculated one, made by putting other elements into a structure from the Materials Project or the Crystallography Open Database and relaxing it with the learned potential PET-OMat"}, "ground_state": {"method": "r²SCAN+rVV10", "program": "dft", "energy_above_hull_meV_per_atom": 1, "magnetic_order": "none"}, "notes_on_the_results": {"notes": ["Two bands meet at the valence top, to within 5 meV."]}, "run_times": {"this_property": ["r²SCAN+rVV10 single point with band energies, 4 runs (5 atoms, 100 k-points): from 8 s (bands at 54 k-points) to 12 s (bands at 163 k-points) on 4 vCPUs (AMD EPYC), summing to 37 s.", "r²SCAN+rVV10 single point with band energies, 2 runs (5 atoms, 100 k-points, bands at 320 k-points): 7 to 8 s each on 16 vCPUs (AMD EPYC).", "BoltzTraP2, band interpolation and Boltzmann transport (5 atoms, 4 bands, 439 irreducible k-points): 17 s on 4 vCPUs (Intel Xeon).", "Together these used 7.6 vCPU-minutes."]}}